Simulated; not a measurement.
{"formula": "Nb6Ru5Pt", "space_group": "C2/m", "property": "optical response and colour of a metal", "method": {"name": "r²SCAN", "program": "dft", "known_error": "In our tests on 21 metals, its reflectance near 633 nm missed the measured one by 4 percentage points in the median, but by 19 to 28 in copper, TiN and AuAl₂, and in an earlier test by 38 in VN."}, "notes": ["The spectrum is that of independent particles, without local fields or spin–orbit coupling. The free electrons' damping isn't calculated, but taken as 0.1 eV. The transitions between bands are smeared by 0.1 eV, and their lifetimes, which would smooth peaks and dips, are left out.", "A reflectance is a flat surface's at normal incidence, and the colour is that of its mirror reflection in daylight. They and ε are means over polarisations. The film is free-standing and has that mean ε, and the sunlight is AM1.5G. The sphere is far smaller than the wavelength, and a value for a range is a mean over photon energy.", "The lowest plasmon is taken as the first energy at which ε₁ rises through zero with an ε₂ under 2, or under 5 if that zero is sharp. The strongest peak of energy loss can lie far higher. Over 8 eV ε₁ often grazes zero, so the plasmon can be many eV wide, and another zero could have counted. Its energy hasn't been tested against measurement."], "structure": {"cell": {"a": 13.652, "b": 6.095, "c": 4.636, "beta": 98.96}, "sites": [["Nb", "4g", 0, 0.2461, 0], ["Nb", "8j", 0.1628, 0.2457, 0.7116], ["Ru", "2c", 0, 0, 0.5], ["Ru", "4i", 0.1771, 0, 0.2149], ["Ru", "4i", 0.3275, 0, 0.7835], ["Pt", "2d", 0, 0.5, 0.5]], "relaxed_in": "r²SCAN", "starting_structure": "a calculated one from the Alexandria database"}, "values": {"unscreened_plasma_energy_of_free_electrons_eV": 3.72, "least_unscreened_plasma_energy_over_polarisations_eV": 3.1, "polarisation_of_plasmon_and_onset": "in the direction in which the crystal conducts best", "lowest_plasmon_eV": 11.85, "interband_onset_eV": null, "reflectance_percent": {"450 nm": 61, "550 nm": 62, "633 nm": 62, "650 nm": 62}, "permittivity_at_633_nm": {"ε1": 5.0, "ε2": 40}, "interband_ε2": {"0.5 eV": 91, "0.75 eV": 48, "1 eV": 42, "1.25 eV": 41, "1.5 eV": 40, "2 eV": 39, "3 eV": 28, "5 eV": 15}, "colour_CIELAB": {"L*": 83, "a*": 0, "b*": 1, "C*": 1}, "sunlight_absorbed_by_an_opaque_piece_percent": 37, "daylight_through_a_10_nm_film_percent": 11, "width_of_hyperbolic_range_eV": 0.0, "absorption_of_a_small_sphere_in_water_um2_per_um3": {"400 to 700 nm": 7.8, "700 to 1350 nm": 3.3}, "mean_interband_ε2_from_800_to_2500_nm": 47}, "ground_state": {"method": "r²SCAN", "program": "dft", "energy_above_hull_meV_per_atom": 66, "magnetic_order": "none"}, "notes_on_the_results": {"notes": ["The free electrons' plasma energy is 3.72 eV (4.1 along b, 3.9 at 15° from c and 3.1 at 24° from a). The plasmon is given for light polarised in the direction in which the crystal conducts best. That polarisation's ε₁ first rises through zero at 0.99 eV, but with an ε₂ of 31 that is too damped to count as a plasmon. The lowest zero that is sharp, or has little loss, is the plasmon at 11.85 eV.", "For light polarised in the direction in which the crystal conducts best, the ε₂ of the transitions between bands is already over 1 at 0.3 eV, the lowest energy that is looked at, so no onset is given. A clear window, in which it stays under 1 just above the plasmon, is looked for only where the plasmon lies under 5 eV.", "At 633 nm, by axis, ε is −0.99 + 46i at 12° from a, 4.6 + 40i along b and 12 + 33i at 21° from c. Depending on the polarisation, the reflectance runs from 58 to 66%, a contrast of 9 points by the unrounded values.", "The absorption of a small sphere of it in water has no strong, clear peak between 0.5 and 5 eV, but rises to 34 μm² per μm³ by 5 eV. The sphere's plasmon needs ε₁ near −3.5 and a small ε₂.", "From 1.92 eV to 3.20 eV, ε₁ is negative for one polarisation and positive for another, and that is the widest of several such stretches. But to count as hyperbolic it has to be larger in size than ε₂ in both, and no such range is 0.05 eV wide. Within that stretch it comes nearest at 2.68 eV, where ε is −7.4 + 33i at 22° from a and 5.4 + 27i at 31° from c."]}, "run_times": {"this_property": ["r²SCAN single point with independent-particle optics (12 atoms, 360 k-points, 180-point k-mesh for the optics, 207 bands, k·p interpolation between the k-points): 2.0 min on 16 vCPUs (Intel Xeon)."]}}